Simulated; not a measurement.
{"formula": "Y2RuIrIn", "space_group": "Imm2", "property": "Mössbauer parameters", "of": {"nucleus": "193Ir"}, "method": {"name": "r²SCAN", "program": "dft", "known_error": "These runs use's own PAW data, which differ from the ground state's."}, "notes": ["Spin–orbit coupling is left out, which can move the gradients at and beside Ir and In. In our tests it moved some heavy elements' by next to nothing, and Bi's in Bi₂Se₃ by over half."], "values": {"sites": {"Ir": {"isomer_shift_mm_per_s": 1.75, "quadrupole_splitting_mm_per_s": -2.29, "Vzz_1e21_V_per_m2": -14.4, "asymmetry": 0.44, "Vzz_axis": "along c (towards a neighbouring Ru)"}}}, "structure": {"cell": {"a": 4.382, "b": 8.371, "c": 5.868}, "sites": [["Y", "4d", 0, 0.291, 0], ["Ru", "2a", 0, 0, 0.2928], ["Ir", "2a", 0, 0, 0.711], ["In", "2b", 0, 0.5, 0.506]], "relaxed_in": "r²SCAN", "starting_structure": "a calculated one from the Open Quantum Materials Database"}, "ground_state": {"method": "r²SCAN", "program": "dft", "energy_above_hull_meV_per_atom": 9, "magnetic_order": "none"}, "notes_on_the_results": {"notes": ["The parameters are for atoms at rest. Velocities are for the γ ray of 73 keV. The splitting has the sign of eQVzz, for the ground level's tabulated quadrupole moment Q of +751 mb (Stone, IAEA, INDC(NDS)-0833, 2021).", "By Löwdin's projections in the DFT code, Ir's d orbitals hold 8.09 electrons, and dxy + dx²−y² − (dxz + dyz)/2 − dz² is +0.21, with z along the axis of Vzz. These counts move charge from anions to cations, so they compare only between sites with like neighbours, and to about 0.03 electron. A positive imbalance makes Vzz more positive, but uneven p orbitals, which aren't counted, often outweigh it.", "The isomer shift is against Ir metal, from the density at the nucleus by a straight line that is fitted to the measured shifts of 7 sites. So few sites make the known error itself unsure, and five of them are complex ions, which we calculated in salts of our own choice."]}, "run_times": {"this_property": ["r²SCAN single point with electric field gradients (5 atoms, 4,000 k-points): 1.9 min on 4 vCPUs (Intel Xeon).", "r²SCAN single point with electric field gradients on a coarser k-mesh as a check (5 atoms, 1,728 k-points): 60 s on 4 vCPUs (Intel Xeon).", "r²SCAN single point (5 atoms, 864 k-points): 39 s on 4 vCPUs (AMD EPYC).", "Together these used 14 vCPU-minutes."]}}